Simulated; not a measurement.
{"formula": "LaPt2In", "space_group": "P6_3/mmc", "property": "surface energy and work function", "of": {"face": "(0 0 0 1)", "termination": "half a plane of In, with Pt at 0.76 Å beneath it as cut"}, "method": {"name": "r²SCAN on a slab", "program": "dft", "known_error": "In our r²SCAN tests, work functions were 0.2 eV too low on average and up to 0.7 (37 faces of 16 crystals), and five elements' mean surface energies within 21% of measurement; compounds' are untested."}, "notes": ["The surface stress is rough: in our test on one face of a metal, it went from 0.8 to 1.9 N/m with the mesh and the thickness.", "The cut leaves half of one plane on each side, and a face that ends in a whole plane can have very different values.", "The cut breaks 16.2 La–In (3.58 Å), 16.2 Pt–In (2.78 Å), 16.2 Pt–Pt (3.08 Å) and 10.8 La–Pt (3.14 Å) bonds per nm², for the two new faces together.", "The slab is bare and stoichiometric. A learned potential (PET-OMat) chose its cut and starting positions, from which r²SCAN relaxed it. A reconstruction may have been missed, and no other thickness was tried.", "The values leave out spin–orbit coupling."], "caution": "The crystal's structure or ground state is in some doubt; see the notes after the results.", "values": {"surface_energy_J_per_m2": 1.19, "work_function_eV": 4.01, "tensile_surface_stress_averaged_over_directions_N_per_m": 0.4, "outer_atoms_move_out_from_slab_middle_A": {"In": -0.05}}, "structure": {"cell": {"a": 4.629, "c": 9.502}, "sites": [["La", "2c", "1/3", "2/3", 0.25], ["Pt", "4f", "1/3", "2/3", 0.5803], ["In", "2a", 0, 0, 0]], "relaxed_in": "r²SCAN", "starting_structure": "a calculated one from the Alexandria database", "slab": {"atoms": 32, "thickness_A": 19.0, "surface_cell": {"a": 4.63, "b": 8.02, "gamma": 90.0}}}, "ground_state": {"method": "r²SCAN", "program": "dft", "energy_above_hull_meV_per_atom": 5, "magnetic_order": "none"}, "notes_on_the_results": {"notes": ["Another cut of this face gives 1.16 J/m², as the mean of its two sides.", "Another cut of this face gives 1.08 J/m², as the mean of its two sides.", "The remaining notes are on the crystal's structure and ground state.", "Another structure of this formula, one built by analogy with a form of LiLaPt₂, in space group Pnma, lies 5 meV per atom below the crystal."]}, "run_times": {"this_property": ["The learned potential PET-OMat, first guess at the structure, which DFT may not use (8 atoms): 7 s on 4 vCPUs (AMD EPYC).", "The learned potential PET-OMat, screening and relaxations of candidate slabs, 3 runs (at most 112 atoms): from 40 s (1 face) to 4.3 min (13 faces) on 16 vCPUs, summing to 6.3 min.", "r²SCAN relaxation in a fixed cell, 7 runs (cell with vacuum): from 13 s (16 atoms, 64 k-points, 5 steps) to 9.3 min (80 atoms, 16 k-points, 6 steps) on 16 vCPUs, summing to 19 min.", "r²SCAN single point, 11 runs: from 18 s (16 atoms, 588 k-points) to 3.2 min (40 atoms, 48 k-points, cell with vacuum) on 16 vCPUs, summing to 17 min.", "r²SCAN single point, 2 runs (8 atoms): 22 s (1,008 k-points) and 89 s (1,224 k-points) on 4 vCPUs (Intel Xeon).", "Together these used 11 vCPU-hours.", "These runs were for 7 cuts of its faces together."]}}